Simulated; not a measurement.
{"formula": "Mg2MnSbO6", "space_group": "P2_1/m", "property": "relaxed structure and formation energy", "method": {"name": "r²SCAN+U (U = 1.7 eV on Mn)", "program": "dft", "known_error": "On oxides and halides with a U in our tests, it missed measured formation enthalpies by 0.03 eV per atom and volumes by 1% on average. Its competing phases and elements may have used any of our builds. Put on one zero, their energies agreed within 0.13 meV per atom in nine of ten, but about one magnetic run in fifty ended in another state."}, "notes": ["A learned potential took the relaxation's first steps, and DFT finished it. No distortion of lower symmetry was looked for, except any that an order of spins or orbitals brings, so the crystal may be unstable against one.", "The values with spin–orbit coupling rest on a further run, with no atom moved and the spins started along c. All the others leave it out.", "The hull is built from a list of measured and predicted phases of these elements, in the same method. Most of those were relaxed by a learned potential and then loosely by DFT, which in a few left the potential's cell as it was.", "The energies of the metals with a U, and of O₂, F₂ and Cl₂, each have a shift that is fitted to measured formation enthalpies.", "A label such as Mg1 counts that element's sites, in the structure's order.", "The formation energy is relative to hcp Mg, Mn's fitted energy, rhombohedral Sb and O₂'s fitted energy.", "The relaxed crystal is itself among the listed phases, one from the Materials Project.", "Its gap is called direct or indirect in the zone of the magnetic cell, which is twice as large as the crystal's primitive cell and folds its bands.", "In our tests on oxides, the gap in r²SCAN with a U missed measured ones by 0.5 eV on average, and was about as often too wide as too narrow.", "r²SCAN+U can choose the wrong magnetic order, or give one to a crystal that really has none."], "caution": "Some of these results are doubtful; see the notes after them.", "values": {"formation_energy_eV_per_atom": -2.272, "energy_above_hull_meV_per_atom": 84, "band_gap_eV": 1.12, "gap_is_direct": false, "least_direct_gap_eV": 1.3, "density_g_per_cm3": 5.13, "volume_Å3_per_atom": 10.41, "magnetic_order": "antiferromagnetic", "kind_of_order_is_decided_in_this_method": true, "net_moment_μB_per_formula_unit": 0.0, "formation_energy_with_spin_orbit_eV_per_atom": -2.268, "band_gap_with_spin_orbit_eV": 1.12, "dimensions_of_bonding": 3, "is_polar": false, "nearest_neighbours_Å": {"Mn–O": 1.92, "Sb–O": 1.94, "Mg–O": 2.0}, "neighbours": {"Mg1": "8 O at 2.09 to 2.63 Å", "Mg2": "6 O (4 at 2.00 to 2.12 and 2 at 2.62 Å) [2 more O at 2.92 Å]", "Mn": "6 O (2 at 1.92, 2 at 1.98 and 2 at 2.23 Å) [MnO₆ octahedron, uneven bonds, angles 85 to 95°]", "Sb": "6 O (2 at 1.94, 2 at 1.97 and 2 at 2.05 Å) [SbO₆ octahedron, angles 84 to 96°]", "O1": "2 Sb at 2.05 Å and 2 Mg at 2.12 and 2.15 Å", "O2": "2 Mn at 1.98 Å and 2 Mg at 2.00 and 2.09 Å", "O3": "1 Mn at 1.92 Å, 1 Sb at 1.97 Å and 2 Mg at 2.10 and 2.63 Å", "O4": "1 Sb at 1.94 Å, 3 Mg (1 at 2.01, 1 at 2.40 and 1 at 2.62 Å) and 1 Mn at 2.23 Å"}, "shortest_distances_of_other_pairs_Å": {"Mg–Mn": 2.97, "Mg–Sb": 3.15, "Mg–Mg": 3.46, "Mn–Sb": 3.59, "Mn–Mn": 3.73, "Sb–Sb": 3.73}, "lowest_mixture_of_other_formulas": [{"formula": "Mg4Sb2O9", "space_group": "P-3c1", "share_of_atoms": 0.5, "formation_energy_eV_per_atom": -2.464, "structure_is_from": "Alexandria"}, {"formula": "MgMn2O4", "space_group": "I4_1/amd", "share_of_atoms": 0.35, "formation_energy_eV_per_atom": -2.335, "structure_is_from": "the Materials Project"}, {"formula": "MgSb2O6", "space_group": "P4_2/mnm", "share_of_atoms": 0.15, "formation_energy_eV_per_atom": -2.053, "structure_is_from": "the Materials Project"}], "energy_above_that_mixture_meV_per_atom": 84}, "structure": {"cell": {"a": 5.244, "b": 7.451, "c": 5.344, "beta": 94.72}, "sites": [["Mg", "2e", 0.0261, 0.25, 0.5694], ["Mg", "2e", 0.5331, 0.25, 0.0276], ["Mn", "2a", 0, 0, 0], ["Sb", "2d", 0.5, 0, 0.5], ["O", "2e", 0.6336, 0.25, 0.4202], ["O", "2e", 0.892, 0.25, 0.9273], ["O", "4f", 0.1687, 0.063, 0.3208], ["O", "4f", 0.3438, 0.0705, 0.8015]], "relaxed_in": "r²SCAN+U (U = 1.7 eV on Mn)", "before_relaxation": {"source": "a calculated one from the Alexandria database", "space_group": "P2_1/m", "cell": {"a": 5.319, "b": 7.553, "c": 5.4, "beta": 94.52}, "sites": [["Mg", "2e", 0.0248, 0.25, 0.5672], ["Mg", "2e", 0.5334, 0.25, 0.0262], ["Mn", "2a", 0, 0, 0], ["Sb", "2d", 0.5, 0, 0.5], ["O", "2e", 0.634, 0.25, 0.4179], ["O", "2e", 0.8912, 0.25, 0.9251], ["O", "4f", 0.169, 0.0635, 0.3222], ["O", "4f", 0.3431, 0.0706, 0.8027]]}}, "notes_on_the_results": {"notes": ["Through its 8 O, Mg1 shares faces with 2 Mn, edges with 3 Mg and 4 Sb, and corners with 4 Mg and 2 Mn. Through its 6 O, Mg2 shares edges with 3 Mg, 2 Mn and 2 Sb, and corners with 4 Mg (Mg–O–Mg 121 to 146°), 2 Mn and 2 Sb. Through its 6 O, Mn shares faces with 2 Mg, edges with 2 Mg, and corners with 4 Mg, 2 Mn (Mn–O–Mn 141°) and 4 Sb. Through its 6 O, Sb shares edges with 6 Mg, and corners with 2 Mg, 4 Mn and 2 Sb (Sb–O–Sb 131°).", "Another structure of this formula, one from Alexandria in space group P1, lies 55 meV per atom below the crystal. That structure has a formation energy of −2.327 eV per atom and 10.6 Å³ per atom, and is listed with 10 atoms in its primitive cell. On its own mesh of k-points, that structure's gap is 1.2 eV in r²SCAN+U (a full calculation may find another magnetic order, and a gap that differs by about 1 eV).", "Occupations of the d shells' natural orbitals, out of 1 for each spin, with U = 1.7 eV on Mn: Mn, majority 1.00 × 2, 0.99, 0.98, 0.46 and minority 0.24, 0.14, 0.09, 0.06 × 2.", "The electrons with a U may settle in several states, and this is the lowest that a search found in this cell."]}, "run_times": {"relaxation_and_ground_state": ["The learned potential PET-OMat, first guess at the structure, which DFT may not use (20 atoms): 13 s on 4 vCPUs (AMD EPYC).", "r²SCAN+U single point, 8 runs (spin-polarised): from 12 s (40 atoms, 12 k-points, light settings) to 22 s (20 atoms, 48 k-points) on 4 vCPUs (AMD EPYC), summing to 2.3 min.", "r²SCAN+U single point, 15 runs (spin-polarised): from 9 s (20 atoms, 72 k-points, light settings) to 31 s (40 atoms, 96 k-points) on 16 vCPUs (AMD EPYC), summing to 3.5 min.", "r²SCAN+U search for the lowest filling of the orbitals, 2 runs (spin-polarised, light settings): 14 s (20 atoms, 12 k-points) and 15 s (40 atoms, 6 k-points) on 4 vCPUs (AMD EPYC).", "r²SCAN+U relaxation (20 atoms, 48 k-points, spin-polarised, 6 steps): 15 s on 16 vCPUs (AMD EPYC).", "r²SCAN+U single point with band energies, 4 runs (40 atoms, spin-polarised): from 17 s (16 k-points, bands at 12 k-points) to 59 s (96 k-points, bands at 75 k-points) on 16 vCPUs (AMD EPYC), summing to 2.6 min.", "r²SCAN+U+SOC single point with band energies (40 atoms, 16 k-points, bands at 12 k-points): 52 s on 16 vCPUs (AMD EPYC).", "Together these used 2.2 vCPU-hours."]}}